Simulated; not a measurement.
{"formula": "K7Fe5S10", "space_group": "C2/c", "property": "Bader charges", "method": {"name": "r²SCAN+rVV10, with Bader's analysis of the density", "program": "our DFT code", "known_error": "In our tests on over 100 crystals, our DFT code's and VASP's mean charges of an element differed by 0.01 e in the median, and by about 0.3 e at most, in perchlorates, where our DFT code's match a calculation with all the electrons."}, "notes": ["Sites are numbered by element in the order of the structure's list, and are given only where an element's atoms differ by 0.05 e or more.", "A range is over the atoms of one site, which the magnetic order or its distortion makes unlike.", "A Bader charge is not an oxidation state: in a salt it's usually smaller, and in an alloy it also counts how the atoms share the space.", "Our own script averages the atoms' charges, and gives any maximum of the density on a bond between two like atoms of a non-metal or metalloid to those atoms.", "The remaining notes are on the crystal's structure and ground state.", "r²SCAN's large moments can open a gap in a chalcogenide or pnictide of Fe, Co or Ni that is really a metal, as FeSe is, though a real gap may also be over twice as wide.", "r²SCAN+rVV10 can choose the wrong magnetic order, or give one to a crystal that really has none."], "caution": "The crystal's structure or ground state is in some doubt; see the notes after the results.", "structure": {"cell": {"a": 27.562, "b": 11.42, "c": 7.148, "beta": 102.36}, "sites": [["K", "4e", 0, 0.1076, 0.25], ["K", "8f", 0.0765, 0.3969, 0.4346], ["K", "8f", 0.1462, 0.0241, 0.5045], ["K", "8f", 0.2204, 0.3884, 0.543], ["Fe", "4e", 0, 0.7622, 0.25], ["Fe", "8f", 0.0994, 0.2722, 0.9388], ["Fe", "8f", 0.2019, 0.2795, 0.0134], ["S", "8f", 0.031, 0.3483, 0.0116], ["S", "8f", 0.0671, 0.131, 0.7111], ["S", "8f", 0.1482, 0.4044, 0.8296], ["S", "8f", 0.1534, 0.2139, 0.2122], ["S", "8f", 0.227, 0.1346, 0.8257]], "relaxed_in": "r²SCAN+rVV10", "starting_structure": "a calculated one from the Materials Project"}, "values": {"mean_charges_e": {"K": 0.82, "Fe": 1.09, "S": -1.12}, "charges_of_unlike_sites_e": {"Fe1": 1.08, "Fe2": 1.11, "Fe3": 1.08, "S1": {"from": -1.12, "to": -1.03}, "S2": -1.16, "S3": -1.08, "S4": -1.12, "S5": -1.17}, "mean_basin_volumes_Å3": {"K": 21.3, "Fe": 12.2, "S": 33.9}}, "ground_state": {"method": "r²SCAN+rVV10", "program": "our DFT code", "energy_above_hull_meV_per_atom": 4, "magnetic_order": "antiferromagnetic"}, "notes_on_the_results": {"notes": ["The remaining notes are on the crystal's structure and ground state.", "In its magnetic order, a distortion shifts atoms by up to 0.08 Å, which is averaged out in the structure that is given."]}, "run_times": {"this_property": ["Our DFT code, r²SCAN+rVV10 single point with Bader charges (44 atoms, 40 k-points, spin-polarised): 7.0 min on 16 vCPUs (AMD EPYC)."]}}